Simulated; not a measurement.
{"formula": "Cu2HgIn2S5", "space_group": "Cm", "property": "point defect", "of": {"defect": "S vacancy", "site": ["S", "2a", 0.4997, 0, 0.7936]}, "method": {"name": "HSE06 supercell at one k-point, with the atoms held where r²SCAN left them after a search in PBEsol, and corrected for its size", "program": "VASP 6.6.1, with our DFT code for the band gap and the permittivities, our DFT code for the step to the valence-band top, and pydefect 0.10.1 for the correction", "known_error": "Seven anion vacancies' levels were 0.5 eV from measured ones on average; those tests had no host whose gap r²SCAN closes. Any check of this hybrid's levels against measurement, here or in the notes, used r²SCAN's step from the supercell's highest filled level to the valence-band top. None was repeated with the hybrid's own step, which is used here. That step is calculated in our DFT code, and is taken to be the same in VASP."}, "notes": ["The remaining notes are on the crystal's structure and ground state.", "r²SCAN puts Cu's and Ag's filled d levels too high, so such a compound's gap is typically 0.6 to 1.1 eV too narrow, and can close."], "values": {"host_band_gap_eV": 0.74, "stable_charges": [0], "transition_levels": []}, "structure": {"cell": {"a": 20.693, "b": 3.966, "c": 5.594, "beta": 105.4}, "sites": [["Cu", "2a", 0, 0, 0], ["Cu", "2a", 0.1904, 0, 0.1943], ["Hg", "2a", 0.4031, 0, 0.4162], ["In", "2a", 0.5949, 0, 0.6054], ["In", "2a", 0.7924, 0, 0.8068], ["S", "2a", 0.0946, 0, 0.3321], ["S", "2a", 0.2857, 0, 0.526], ["S", "2a", 0.4997, 0, 0.7936], ["S", "2a", 0.6939, 0, 0.9818], ["S", "2a", 0.9012, 0, 0.1216]], "relaxed_in": "r²SCAN", "starting_structure": "a calculated one, made by putting other elements into a structure from the Materials Project or the Crystallography Open Database and relaxing it with the learned potential PET-OMat"}, "ground_state": {"method": "r²SCAN", "program": "our DFT code", "energy_above_hull_meV_per_atom": 13, "magnetic_order": "none"}, "notes_on_the_results": {"notes": ["Charges from +2 to −2 were calculated, in a supercell of 50 atoms whose images lie 9.7 Å apart. There, at one mean-value k-point, away from Γ, VASP relaxed 15 defect structures with PBEsol, and then, with r²SCAN, the best at each charge that the defect held. A relaxation stops, often at its first step in the second functional, once it is predicted to gain under 4 meV more in the first or 8 meV in the second, and that gain is counted. One that runs out of steps may have up to 50 meV left. The size correction (after Kumagai and Oba) uses a static permittivity of 13.9 to 15.8 by axis, from our DFT code's perturbation theory with r²SCAN. That functional gives this crystal next to no gap, so the permittivity is a rough one, from a coarse k-mesh that avoids the points of high symmetry. Of three sites it is on the one that is lowest at a charge of +2, by 0.52 and 0.67 eV in PBEsol. Its other charges were started only there, and on another site its levels may differ. Of the five sites that S has, only three were calculated.", "VASP then ran HSE06 on three of the defect's structures and on the perfect cell, with the atoms held. Those are the states that were stable in r²SCAN or might become so, and the hybrid hasn't tested any other charge. The valence-band top is the perfect cell's highest level, moved by HSE06's own step from its k-point to the true top, and the gap of 0.7 eV is HSE06's by our DFT code. Spin–orbit coupling is left out, and may narrow that gap by up to a few tenths of an eV. The step from the perfect cell's highest filled level to the valence-band top is 0.43 eV, by two HSE06 runs in our DFT code on r²SCAN's structures: the perfect supercell at its one k-point, and the crystal's own cell on a k-mesh. Having only one k-point shifts that level, usually downwards through the exact exchange, and counting the step from it cancels that error.", "The defect is neutral at every Fermi level, with no level found in the gap. No positive state was found to be stable in the gap (though the crossing (+2/0) lies only 0.07 eV inside the valence band). No negative state was found to be stable in the gap.", "Counting from the valence-band top, the study from r²SCAN's energies, in the same gap, has no level in the gap.", "At a charge of 0, its 2 nearest Cu (at first 2.29 Å away) move about 0.55 Å outwards, its nearest In (at first 2.47 Å away) moves about 0.25 Å inwards, and its nearest Hg (at first 2.49 Å away) moves about 0.9 Å inwards."]}, "run_times": {"this_property": ["Our DFT code, r²SCAN single point (10 atoms, 40 k-points): 10 s on 4 vCPUs (AMD EPYC).", "Our DFT code, HSE06 single point with band energies, 2 runs (10 atoms, 100 k-points): 4.4 min (bands at 1 k-point) and 7.2 min (bands at 5 k-points) on 16 vCPUs (AMD EPYC).", "Our DFT code, HSE06 single point (10 atoms, 100 k-points): 3.1 min on 16 vCPUs (AMD EPYC).", "Our DFT code, r²SCAN single point with band energies (10 atoms, 100 k-points, bands at 4 k-points): 22 s on 4 vCPUs (AMD EPYC).", "Our DFT code, r²SCAN DFPT permittivity and Born charges with their ground state (10 atoms, 48 k-points): 2.5 min on 16 vCPUs (AMD EPYC).", "Our DFT code, r²SCAN DFPT Γ-point phonons with their ground state (10 atoms, 48 k-points): 17 min on 16 vCPUs (AMD EPYC).", "pydefect, finite-size charge corrections, 18 runs: 2 to 3 s each on 4 vCPUs, summing to 38 s.", "Our DFT code, HSE06 single point of the perfect supercell for the step to the valence-band top (50 atoms, 1 k-point): 48 s on 16 vCPUs (Intel Xeon).", "Our DFT code, HSE06 single point with band edges for the step to the valence-band top (10 atoms, 105 k-points): 87 s on 16 vCPUs (Intel Xeon).", "Its runs, timed or not, include those on the perfect crystal, and the semilocal search for the defect's structures."]}}